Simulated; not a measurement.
{"formula": "La4N2SeS2", "space_group": "C2/m", "property": "orbital make-up of the electronic states", "method": {"name": "r²SCAN+rVV10, with Löwdin's projections of the states", "program": "our DFT code", "known_error": "In our tests on 61 crystals, our DFT code and VASP agreed within 0.05 eV on a centre and 1 point on a share nine times in ten, but another choice of orbitals often changes a share by 10 to 60% of itself, and typically moves a centre by 0.1 eV, or by 0.3 for an early metal's d and 0.7 for a metal's p."}, "notes": ["Our DFT code projects the states on free atoms' orbitals, made orthogonal by Löwdin's method, and our own script averages over energy, so counts and shares are approximate.", "A shell's centre is the mean energy of the middle 80% of its filled states, over all its element's atoms, and its marks are the means around their 10% and 90% points. Its count includes its share of the bonds, so a formally empty shell has one too.", "What a shell has below the lowest energy that is counted, as in the 2s bands of N, O and F, is left out, so its count can be short.", "Energies are from the valence-band top, and states are counted down to −12 eV. A shell may have gaps between its marks, so its centre is a mean and needn't be a level. Weight in a distant band can pull a mark far out, and the centre too.", "The shares of the highest filled and the lowest empty state are means over any states that are degenerate with them. Those within 0.3 eV can differ, since a flatter band nearby can outweigh that state.", "The rest of the states lies in shells that aren't named, such as most elements' outer s, or in no orbital, as between the atoms. Most metals' empty p shells aren't projected on, so their neighbours' counts and shares take in part of that weight.", "The d shell of La is wide enough to take in part of the neighbours' states, so its weight in the filled states can be too high.", "The f shell of La is empty in the free atom, so its count is mixed in from other states, and its weight in the filled states depends much on the projection.", "r²SCAN puts the empty f levels of La too low, so their share of the lowest empty states can be too high.", "These states are calculated without spin–orbit coupling, which would split Se 4p.", "The remaining notes are on the crystal's structure and ground state.", "The gap in r²SCAN+rVV10 is typically 20 to 30% too narrow, by our tests."], "structure": {"cell": {"a": 16.32, "b": 3.981, "c": 7.973, "beta": 120.31}, "sites": [["La", "4i", 0.2273, 0, 0.2868], ["La", "4i", 0.4779, 0, 0.6978], ["N", "4i", 0.3281, 0, 0.6271], ["Se", "2a", 0, 0, 0], ["S", "4i", 0.1182, 0, 0.6852]], "relaxed_in": "r²SCAN+rVV10", "starting_structure": "a calculated one from the Alexandria database"}, "values": {"filled_shells": {"La 5d": {"electrons_per_atom": 1.6, "centre_eV": -2.3, "lower_mark_eV": -8.3, "upper_mark_eV": -0.8}, "La 4f": {"electrons_per_atom": 0.2, "centre_eV": -1.14, "lower_mark_eV": -4.6, "upper_mark_eV": -0.4}, "N 2p": {"electrons_per_atom": 3.8, "centre_eV": -1.12, "lower_mark_eV": -2.2, "upper_mark_eV": -0.4}, "Se 4p": {"electrons_per_atom": 4.5, "centre_eV": -2.32, "lower_mark_eV": -3.1, "upper_mark_eV": -1.0}, "S 3p": {"electrons_per_atom": 4.8, "centre_eV": -1.91, "lower_mark_eV": -3.0, "upper_mark_eV": -0.7}}, "shares_within_0.3_eV_of_the_valence_band_top_percent": {"N 2p": 55, "S 3p": 12, "Se 4p": 10, "La 4f": 9, "La 5d": 9, "the rest": 5}, "shares_within_0.3_eV_of_the_conduction_band_bottom_percent": {"La 5d": 83, "La 4f": 4, "S 3p": 4, "N 2p": 4, "Se 4p": 1, "the rest": 5}, "shares_of_the_highest_filled_state_percent": {"N 2p": 53, "Se 4p": 19, "La 4f": 9, "S 3p": 8, "La 5d": 5, "the rest": 4}, "shares_of_the_lowest_empty_state_percent": {"La 5d": 81, "N 2p": 6, "S 3p": 5, "La 4f": 4, "the rest": 5}}, "ground_state": {"method": "r²SCAN+rVV10", "program": "our DFT code", "energy_above_hull_meV_per_atom": 95, "magnetic_order": "none"}, "run_times": {"this_property": ["Our DFT code, r²SCAN+rVV10 single point with density of states (9 atoms, 196 k-points, 1,800-point k-mesh for the density of states): 49 s on 16 vCPUs (AMD EPYC)."]}}